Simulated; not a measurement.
{"material": "amorphous SiO₂/largely crystalline HfO₂ with an oxide layer of 75% Ti and 25% Te", "family": "dipole layers between amorphous silica and largely crystalline hafnia", "design": {"dopant": "Ti", "codopant": "Te", "share": 25}, "added_cations_1e14_per_cm2": {"Te": 1.81, "Ti": 5.44}, "method": "Learned potentials made this structure. NEP89 quenched the two films, and PET-MAD relaxed them, and then, with every mass set to 25 u, melted the middle of the stack at 5000 K, held it at 3200 K for 4.5 ps, cooled it to 1400 K in 9 ps and then to 100 K, and relaxed it. r²SCAN at 500 eV (PAW, Γ point, dipole correction) then relaxed it for up to 12 steps, towards 0.12 eV/Å. Atoms tagged 0 stayed where the potentials put them, and those tagged 2 moved as one body. The undoped stacks' and crystalline oxides' values were calculated beforehand in the DFT code, with the same PAW files. A threshold shift is the vacuum step of a blank, which is the same stack with a layer of HfO₂, less this stack's.", "check_against_measurements": "This method missed its check: for six elements, differences between mean shifts were 0.32 V off, where 0.25 was allowed and predicting no change gives 0.44. That supports a large change's direction, and not its size. The other quantities are unchecked. No measured shift was compared for Te. Measured with Ti alone, in other stacks: about +0.25 V for 1 nm of its oxide (Maeng et al., Applied Physics Letters 96, 082905, 2010).", "limits": "There is no silicon channel, gate metal or fixed charge, and the layer was put at the interface by hand. The potentials have no explicit long-range electrostatics. PET-MAD's energies favour large dipoles more than r²SCAN's do, so it probably exaggerates differences between layers. The slab's free faces can set its gap. The melt's height is fixed by an assumed volume for each oxide, which the added thickness mostly repeats.", "note": "This is one small glass. Its step scatters from glass to glass by 0.6 to 1.2 V, depending on the layer, so only the mean of many is a prediction. A state's shares are as the DFT code divides it among the atoms, and another division would give other shares.", "zero_of_the_shifts": "The blank only adds HfO₂ to HfO₂, which should shift nothing, yet its vacuum step lies 0.26 ± 0.05 V from that of the stack with no layer, for an unknown cause. So the zero of these shifts is unsure by about that much, and those from the blank were mostly more negative than the measured ones.", "threshold_shift_of_all_cells_V": {"mean": -0.373, "standard_error": 0.063, "cells": 126, "mean_from_the_stack_with_no_layer": -0.104}, "r2SCAN": {"vacuum_step_hafnia_less_silica_eV": -1.536, "slab_gap_eV": 3.166, "highest_filled_state_shares": {"Si": 0.0, "O": 0.95, "Hf": 0.05, "Te": 0.0, "Ti": 0.0}, "lowest_empty_state_shares": {"Si": 0.0, "O": 0.19, "Hf": 0.03, "Te": 0.01, "Ti": 0.77}, "threshold_shift_V": -0.243, "largest_force_left_eV_per_angstrom": 0.086, "dopants": {"Te": {"effective_coordination_number": 3.01, "oxygen_bond_angstrom": 1.879, "share_of_its_oxygens_on_Si": 0.0, "share_of_its_oxygens_on_Hf": 0.83}, "Ti": {"effective_coordination_number": 4.49, "oxygen_bond_angstrom": 1.865, "share_of_its_oxygens_on_Si": 0.3, "share_of_its_oxygens_on_Hf": 0.67}}, "Si_O_Si_bridges": 42, "oxygens_on_one_Si": 12, "O_O_bonds": 0}, "structure_from_the_learned_potentials": {"cell_angstrom": [10.5, 10.5, 29.0], "elements": "Si O O Si O O O O O O O O O O Si O O O O Si O Si O Si O O O Si O O Si O Si Si O O O O O Si O O Si Si Si Si Si O O O O O O Si Si O O O Si Si Si Si O O O O O O Si Si O O O O O Hf O O Hf Hf O O O Hf Hf O Hf O Hf O O Hf O O O O O O O O O O Hf Hf O Hf O Hf Hf Hf O O Hf O O O O O O O O Hf O O O O O O Hf O O Hf O Hf Hf O Hf O Hf Hf Hf O O O O Te O O O O O O Ti O O Ti Ti Te O O O Ti O O O Ti Ti O", "tags": "011000001100101101111111010100100110011011101011111001101100001100000110122221121212221222111222221221211121111121112211121121211222111122212122111111111111111111111111", "positions_angstrom": [[5.218, 5.362, 7.866], [1.938, 5.448, 9.043], [6.855, 1.871, 10.565], [4.324, 3.213, 5.977], [1.137, 1.319, 5.793], [6.629, 0.207, 5.995], [0.399, 10.289, 7.947], [4.559, 6.758, 7.307], [3.019, 0.872, 9.485], [2.844, 0.094, 17.667], [2.836, 3.386, 5.335], [2.194, 7.564, 6.523], [0.979, 8.054, 9.652], [7.838, 1.337, 8.112], [1.535, 3.832, 9.035], [10.466, 3.887, 9.356], [4.456, 1.588, 6.106], [9.16, 9.331, 9.728], [8.956, 6.027, 9.898], [1.692, 0.343, 12.997], [5.162, 5.187, 9.458], [4.028, 10.15, 9.18], [4.434, 9.694, 10.655], [9.688, 1.218, 11.775], [0.028, 6.51, 5.374], [1.714, 9.37, 13.637], [10.154, 7.907, 7.528], [1.828, 6.726, 10.11], [5.563, 3.87, 5.101], [4.366, 4.037, 7.399], [5.84, 2.096, 11.79], [4.326, 9.26, 6.154], [7.028, 4.199, 5.803], [9.197, 4.761, 8.924], [7.792, 5.328, 12.248], [3.38, 8.829, 8.519], [7.637, 2.713, 6.011], [6.856, 9.462, 10.931], [6.262, 3.13, 12.927], [1.472, 2.885, 6.071], [4.503, 2.572, 11.033], [8.712, 7.814, 11.848], [8.415, 9.265, 11.166], [0.607, 7.782, 6.204], [3.085, 1.856, 10.781], [0.201, 0.11, 6.326], [1.392, 5.772, 13.036], [4.756, 1.72, 18.887], [0.62, 0.486, 11.776], [6.601, 6.993, 10.6], [5.672, 0.644, 12.545], [1.792, 2.91, 7.663], [9.182, 0.542, 6.014], [8.033, 6.463, 11.162], [8.004, 2.148, 9.491], [9.522, 5.233, 7.424], [9.348, 1.679, 10.27], [2.121, 3.076, 10.346], [10.381, 8.952, 8.76], [7.81, 1.194, 6.511], [5.103, 0.162, 6.547], [3.623, 8.076, 7.093], [7.976, 3.718, 9.106], [8.734, 10.467, 12.207], [5.194, 0.178, 8.155], [0.514, 9.245, 5.49], [6.644, 5.122, 7.098], [0.252, 3.848, 5.598], [9.777, 5.136, 5.837], [5.534, 9.704, 11.808], [2.932, 1.027, 12.191], [8.309, 4.967, 5.115], [3.781, 4.606, 20.183], [5.481, 8.488, 22.074], [5.482, 5.769, 21.89], [1.984, 7.023, 23.472], [1.983, 5.77, 21.89], [1.597, 5.71, 18.264], [9.049, 5.73, 19.743], [5.479, 1.768, 23.463], [5.872, 4.49, 18.068], [3.729, 0.475, 23.828], [7.29, 8.15, 16.505], [7.23, 9.605, 22.36], [0.231, 4.36, 22.378], [1.978, 3.243, 22.081], [7.564, 3.114, 18.598], [7.228, 2.915, 23.898], [8.978, 1.768, 23.466], [8.981, 3.246, 22.085], [7.249, 4.497, 20.222], [5.54, 5.693, 19.697], [5.503, 9.536, 18.316], [7.23, 8.169, 23.894], [1.974, 0.519, 21.877], [8.985, 5.774, 21.896], [8.978, 0.521, 21.877], [1.983, 8.49, 22.074], [8.729, 4.839, 17.886], [0.229, 2.914, 23.899], [5.479, 0.517, 21.876], [1.632, 4.191, 13.23], [3.731, 4.358, 22.37], [2.023, 0.049, 19.63], [0.18, 4.528, 20.223], [7.341, 8.652, 18.421], [3.732, 8.171, 23.893], [2.014, 4.096, 19.363], [9.228, 5.169, 15.919], [6.536, 4.954, 13.766], [7.062, 2.051, 17.018], [7.036, 1.627, 19.875], [5.482, 7.021, 23.473], [1.357, 1.39, 14.226], [5.245, 3.794, 15.309], [7.97, 6.419, 14.688], [7.228, 0.473, 23.833], [3.734, 5.726, 23.845], [9.871, 7.364, 19.102], [1.961, 8.027, 16.474], [0.016, 3.731, 15.531], [3.732, 9.606, 22.356], [7.194, 9.714, 20.255], [9.549, 8.925, 14.816], [7.232, 5.726, 23.85], [4.506, 6.729, 18.092], [8.982, 8.492, 22.082], [0.19, 10.111, 20.227], [4.545, 5.076, 16.764], [5.481, 3.242, 22.079], [0.239, 5.727, 23.853], [1.978, 1.768, 23.465], [4.57, 1.459, 16.107], [3.683, 8.699, 17.474], [0.827, 7.942, 14.832], [7.165, 6.922, 19.482], [0.233, 9.608, 22.358], [0.226, 0.473, 23.834], [8.984, 7.025, 23.478], [8.914, 0.575, 19.748], [7.231, 4.36, 22.375], [3.848, 10.025, 20.294], [3.729, 2.915, 23.894], [0.236, 8.171, 23.892], [0.112, 6.253, 13.92], [7.791, 8.314, 14.716], [9.316, 2.298, 18.926], [9.664, 2.427, 12.857], [2.515, 6.746, 13.83], [7.742, 3.967, 15.129], [2.104, 8.51, 18.882], [4.225, 8.559, 15.503], [3.566, 1.835, 17.588], [5.207, 6.211, 15.116], [5.165, 8.525, 12.859], [0.884, 7.302, 17.998], [5.569, 0.357, 19.846], [6.242, 2.152, 15.344], [2.027, 2.066, 19.111], [4.963, 5.784, 12.609], [10.28, 6.854, 16.443], [0.511, 2.96, 14.0], [1.174, 6.15, 11.492], [3.356, 7.087, 10.53], [3.161, 3.748, 17.431], [4.957, 6.3, 10.874], [4.281, 7.46, 14.104], [8.756, 9.941, 18.161]]}, "structure_after_r2SCAN": {"cell_angstrom": [10.5, 10.5, 29.0], "elements": "Si O O Si O O O O O O O O O O Si O O O O Si O Si O Si O O O Si O O Si O Si Si O O O O O Si O O Si Si Si Si Si O O O O O O Si Si O O O Si Si Si Si O O O O O O Si Si O O O O O Hf O O Hf Hf O O O Hf Hf O Hf O Hf O O Hf O O O O O O O O O O Hf Hf O Hf O Hf Hf Hf O O Hf O O O O O O O O Hf O O O O O O Hf O O Hf O Hf Hf O Hf O Hf Hf Hf O O O O Te O O O O O O Ti O O Ti Ti Te O O O Ti O O O Ti Ti O", "tags": "011000001100101101111111010100100110011011101011111001101100001100000110122221121212221222111222221221211121111121112211121121211222111122212122111111111111111111111111", "positions_angstrom": [[5.218, 5.362, 7.866], [1.973, 5.503, 9.001], [7.028, 1.903, 10.612], [4.324, 3.213, 5.977], [1.137, 1.319, 5.793], [6.629, 0.207, 5.995], [0.399, 10.289, 7.947], [4.559, 6.758, 7.307], [2.995, 0.878, 9.455], [2.98, 0.214, 17.49], [2.836, 3.386, 5.335], [2.194, 7.564, 6.523], [0.972, 8.074, 9.664], [7.838, 1.337, 8.112], [1.573, 3.882, 9.01], [10.522, 3.967, 9.402], [4.456, 1.588, 6.106], [9.149, 9.363, 9.678], [8.99, 6.116, 9.829], [1.811, 0.4, 12.944], [5.184, 5.205, 9.46], [4.015, 10.162, 9.165], [4.443, 9.729, 10.645], [9.804, 1.259, 11.701], [0.028, 6.51, 5.374], [1.916, 9.41, 13.531], [10.154, 7.907, 7.528], [1.847, 6.755, 10.093], [5.563, 3.87, 5.101], [4.366, 4.037, 7.399], [5.906, 2.156, 11.716], [4.326, 9.26, 6.154], [7.028, 4.199, 5.803], [9.241, 4.798, 8.931], [7.8, 5.387, 12.104], [3.38, 8.829, 8.519], [7.637, 2.713, 6.011], [6.891, 9.591, 10.86], [6.24, 3.228, 12.849], [1.472, 2.885, 6.071], [4.62, 2.55, 10.84], [8.702, 7.891, 11.801], [8.435, 9.35, 11.118], [0.607, 7.782, 6.204], [3.15, 1.911, 10.704], [0.201, 0.11, 6.326], [1.489, 5.756, 13.003], [4.911, 1.865, 18.642], [0.722, 0.499, 11.733], [6.628, 7.113, 10.475], [5.703, 0.722, 12.506], [1.792, 2.91, 7.663], [9.182, 0.542, 6.014], [8.038, 6.556, 11.061], [8.103, 2.163, 9.464], [9.522, 5.233, 7.424], [9.483, 1.681, 10.177], [2.211, 3.155, 10.306], [10.381, 8.952, 8.76], [7.81, 1.194, 6.511], [5.103, 0.162, 6.547], [3.623, 8.076, 7.093], [8.039, 3.738, 9.103], [8.818, 10.533, 12.15], [5.194, 0.178, 8.155], [0.514, 9.245, 5.49], [6.644, 5.122, 7.098], [0.252, 3.848, 5.598], [9.777, 5.136, 5.837], [5.581, 9.79, 11.753], [3.013, 1.164, 12.153], [8.309, 4.967, 5.115], [3.971, 4.75, 19.957], [5.679, 8.654, 21.841], [5.68, 5.935, 21.657], [2.182, 7.189, 23.238], [2.181, 5.936, 21.657], [1.866, 5.865, 18.022], [9.229, 5.875, 19.512], [5.677, 1.934, 23.23], [6.028, 4.633, 17.863], [3.927, 0.641, 23.595], [7.429, 8.376, 16.277], [7.428, 9.772, 22.127], [0.429, 4.526, 22.144], [2.176, 3.409, 21.848], [7.752, 3.28, 18.316], [7.426, 3.081, 23.664], [9.176, 1.934, 23.232], [9.179, 3.412, 21.851], [7.445, 4.632, 19.986], [5.74, 5.846, 19.488], [5.691, 9.709, 18.1], [7.428, 8.336, 23.66], [2.172, 0.685, 21.643], [9.183, 5.94, 21.663], [9.176, 0.687, 21.644], [2.181, 8.656, 21.84], [8.906, 5.006, 17.662], [0.427, 3.08, 23.666], [5.677, 0.683, 21.642], [1.797, 4.189, 13.174], [3.929, 4.524, 22.137], [2.203, 0.194, 19.443], [0.37, 4.68, 19.988], [7.525, 8.807, 18.203], [3.93, 8.337, 23.659], [2.197, 4.24, 19.149], [9.416, 5.33, 15.663], [6.631, 5.053, 13.686], [7.119, 2.158, 16.814], [7.222, 1.798, 19.613], [5.68, 7.188, 23.239], [1.442, 1.402, 14.198], [5.383, 3.872, 15.218], [8.079, 6.623, 14.486], [7.426, 0.639, 23.599], [3.932, 5.892, 23.612], [10.086, 7.511, 18.955], [2.095, 8.229, 16.337], [0.147, 3.796, 15.443], [3.93, 9.772, 22.123], [7.379, 9.88, 20.023], [9.718, 9.039, 14.605], [7.43, 5.892, 23.617], [4.691, 6.884, 17.925], [9.18, 8.658, 21.849], [0.365, 10.269, 20.001], [4.657, 5.206, 16.62], [5.679, 3.408, 21.845], [0.437, 5.893, 23.62], [2.176, 1.934, 23.231], [4.611, 1.498, 15.853], [3.866, 8.832, 17.331], [0.958, 8.016, 14.732], [7.363, 7.073, 19.259], [0.431, 9.774, 22.125], [0.424, 0.639, 23.6], [9.182, 7.191, 23.245], [9.102, 0.742, 19.502], [7.429, 4.526, 22.142], [4.051, 10.176, 20.065], [3.927, 3.082, 23.66], [0.434, 8.337, 23.659], [0.209, 6.206, 13.923], [7.944, 8.498, 14.496], [9.496, 2.435, 18.627], [9.788, 2.486, 12.761], [2.587, 6.773, 13.767], [7.922, 4.165, 14.966], [2.312, 8.629, 18.744], [4.36, 8.617, 15.373], [3.674, 1.949, 17.393], [5.344, 6.302, 14.995], [5.315, 8.582, 12.796], [1.083, 7.449, 17.851], [5.763, 0.526, 19.614], [6.26, 2.173, 15.168], [2.202, 2.2, 18.926], [5.006, 5.896, 12.545], [10.419, 7.041, 16.324], [0.625, 2.984, 13.937], [1.201, 6.166, 11.477], [3.364, 7.138, 10.523], [3.296, 3.847, 17.236], [4.996, 6.392, 10.814], [4.37, 7.519, 13.98], [8.942, 10.087, 17.936]]}, "run_times": ["melt and quench of 2 cells with the learned potential PET-MAD, 64 runs (168 atoms): 2,744 to 5,994 s each on 4 vCPUs (AMD EPYC, Intel Xeon).", "r²SCAN relaxation, 128 runs (168 atoms): 97 to 1,153 s each on 16 vCPUs (AMD EPYC, Intel Xeon).", "HSE06 single point, 4 runs (168 atoms): 422 to 689 s each on 16 vCPUs (AMD EPYC, Intel Xeon)."]}